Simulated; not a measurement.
{"fragment": "AlCl2", "formula": "AlCl2", "face": "Al₃Ta(110)", "about": "Part of a network of reactions for the thermal atomic layer deposition of Al3Ta on itself. The slab was cut from the crystal at rev-vdW-DF2's lattice (a = 3.846, c = 8.550 Å), and is 8.1 Å thick, with its lowest 57% of atoms held and Al outermost. In rev-vdW-DF2 it had the lowest surface energy of 23 endings of 9 low-index faces that aren't polar, each in its smallest cell, at chemical potentials midway between those of the film's equilibria with its two neighbouring solids. In rev-vdW-DF2's tests of this slab with Cl, CO and an adatom, a finer k-mesh than the energies' moved an energy of adsorption by up to 0.01 eV (0.7%), a wider cell (where the site was the same) by 0.01 eV (0.6%), and more held layers by 0.04 eV (2.3%), where the percentages are of those energies' mean size.", "method": "Plane-wave PAW DFT. rev-vdW-DF2 made the structures and vibrations, from starts that learned potentials proposed, and r²SCAN+rVV10, optB88-vdW and RPBE are single points on those structures. optB88-vdW is close kin to rev-vdW-DF2, so their agreement shows little, and RPBE has no dispersion, so it binds large fragments too weakly. A star marks what is adsorbed. Each fragment is alone in its cell on a clean face, where a film that grows is crowded and rough. Energies are electronic, with no zero-point energy unless they say so. The slab is Al66Ta18, with its lowest 48 atoms held, in a cell of 1.40 nm² by 25 Å, with a dipole correction. Its k-mesh is 2×2 shifted for structures and 3×3 for energies, which are extrapolated from a Gaussian smearing of 0.2 eV. Each energy had a search for lower electronic states. rev-vdW-DF2's also tested for a magnet, and the other methods have spin only where it found one. Free molecules and solids were relaxed in rev-vdW-DF2 too, in cells and meshes of their own, and each method has one cutoff for them and the slab. Atoms count as bonded within 1.22 times the sum of their covalent radii plus 0.1 Å, and hollows of different stacking aren't told apart. Wavenumbers are with the slab held still, so by the reduced mass the stretch of a bond to one of its atoms is too low, by up to about half where that atom is much the lighter.", "search": "The learned potential PET-MAD relaxed 112 starts, which were made by docking it at random sites. It then tried 64 changes to the lowest. Another learned potential relaxed 144 more starts. DFT relaxed 5 of the proposed structures.", "known_errors": ["Against 9 binding energies of H, O and small molecules on Ru, Rh and Ir, derived from measurements, the mean absolute error was 0.33 eV (29% of the mean size) in rev-vdW-DF2, 0.49 (43%) in r²SCAN+rVV10, 0.33 (29%) in optB88-vdW and 0.29 (25%) in RPBE. In rev-vdW-DF2, all of them were too strong. RPBE's error is mostly that of NH₃ and two alkanes, which it binds too weakly or not at all. In rev-vdW-DF2, 7 differences between them of over 0.2 eV (0.61 on average) were 25% off, and 100% had the right sign. So rev-vdW-DF2 missed our pass mark (0.2 eV and 25%, with differences under 50% off and 85% right in sign). Trends between faces are barely tested. No measured case had a halogen, a precursor or a large ligand, or was on Mo or a compound.", "In all 26 whole reactions that were checked against tabulated enthalpies (of metal halides, carbonyls and RuO₄), all four methods put the way from the gaseous precursor to the film too far uphill, by a mean 1.6 to 1.9 eV a molecule (47% to 57% of the mean size). Their spread doesn't show this error, and how it's shared among the steps is unknown.", "A random 75 early fragments were searched again, about three times as hard and from another seed. In rev-vdW-DF2 that found a state over 0.1 eV lower (3% of a mean formation energy) in 6 of them, by at most 0.8 eV. The larger ones among them had had about 50 to 65 starts on PET-MAD, where later ones have 112."], "first_starts_that_became_something_else_on_PET-MAD": {"AlCl* + Cl*": 2}, "formation_energy_eV": {"reaction": "Al(solid) + 2 HCl(g) → AlCl2* + H2(g)", "rev-vdW-DF2": -3.22, "r²SCAN+rVV10": -3.35, "optB88-vdW": -3.4, "RPBE": -2.61, "range": "0.79 eV, 25% of their mean size (0.18 eV without RPBE)", "signs": "agree"}, "in_rev-vdW-DF2": {"bonded": "Al to 4 Al and 1 Ta; Cl to 1 Al", "bonds_to_the_slab_Å": {"Al1–Ta(s)": [2.61], "Al1–Al(s)": [2.91, 2.93, 2.95, 2.97], "Cl2–Al(s)": [2.59]}, "own_bonds_Å": {"Al1–Cl2": 2.24, "Al1–Cl3": 2.17}, "bader_charge_e": -0.42, "bader_charges_e": {"Al1": 1.26, "Cl2": -0.86, "Cl3": -0.82}, "work_function_eV": {"clean": 4.01, "with_it": 4.3}, "d_band_centre_of_the_bonded_atoms_when_clean_eV": 0.47, "largest_move_of_a_slab_atom_Å": 0.1, "wavenumbers_cm-1": "33 46 56 113 127 146 199 394 461", "poses_and_their_eV_above_it_on_the_structures_mesh": [["Al to 4 Al and 1 Ta; Cl to 1 Al", 0.0], ["Al to 4 Al and 1 Ta; Cl to 1 Al (×2)", 0.0]], "structure_Å": "Al1 0.00 0.00 1.38; Cl2 1.27 1.44 2.54; Cl3 -1.15 -1.16 2.81; Ta(s) 0.01 -0.02 -1.23; Al(s) -1.39 2.16 -0.04; Al(s) 1.41 -2.20 -0.02; Al(s) 1.43 2.16 0.06; Al(s) -1.39 -2.21 0.00"}, "run_times": ["a search for a fragment's poses with the learned potential PET-MAD (87 atoms): 375 s on 16 vCPUs (AMD EPYC).", "relaxations with a learned potential, and not DFT (87 atoms): 22 s on one shared H100.", "rev-vdW-DF2 relaxation of a slab, 6 runs (84 to 87 atoms): 35 to 216 s each on 16 vCPUs (AMD EPYC, Intel Xeon).", "rev-vdW-DF2 single point on a slab, with a search for lower electronic states, 4 runs (84 to 87 atoms): 18 to 278 s each on 16 vCPUs (AMD EPYC, Intel Xeon).", "r²SCAN+rVV10 single point on a slab, with a search for lower electronic states, 2 runs (84 to 87 atoms): 126 to 265 s each on 16 vCPUs (AMD EPYC, Intel Xeon).", "optB88-vdW single point on a slab, with a search for lower electronic states, 2 runs (84 to 87 atoms): 29 to 242 s each on 16 vCPUs (AMD EPYC, Intel Xeon).", "RPBE single point on a slab, with a search for lower electronic states, 2 runs (84 to 87 atoms): 28 to 64 s each on 16 vCPUs (AMD EPYC, Intel Xeon).", "rev-vdW-DF2 force constants of an adsorbate by finite differences in the DFT code (87 atoms): 431 s on 16 vCPUs (Intel Xeon)."]}